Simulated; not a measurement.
{"formula": "Sm3Au3Sb4", "space_group": "I-43d", "property": "dielectric response", "method": {"name": "r²SCAN perturbation theory for the field, and r²SCAN+rVV10 finite displacements for the vibrations, at 0 K", "program": "our DFT code", "known_error": "In our tests against measurements, in r²SCAN, electronic permittivities over 5, in transition metals' compounds, were typically 16% too high (12 crystals), and static ones from 20 to 40 were 16% off (20, mostly measured at room temperature), but no tested crystal had 4f in the core without being an oxide."}, "notes": ["In our tests on crystals that have gaps under 1.5 eV and no Pb or Bi, the electronic permittivity was up to 40% off.", "The indices and the reflectance, at normal incidence, hold well below the gap and above the vibrations, and the polarisability is by Clausius and Mossotti's relation.", "Tensors have x along a and y in the plane of a and b, and a Born tensor is that of the atom at its site's listed position, with a row for each direction of the field.", "The listed frequencies are harmonic, at Γ and transverse, with each degenerate set given once. Stability away from Γ wasn't calculated.", "The static permittivity is for a cell that keeps its shape, so it leaves out any part from a piezoelectric strain.", "The values leave out spin–orbit coupling.", "The remaining notes are on the crystal's structure and ground state.", "Sm is calculated as trivalent, with its 4f electrons held in the core, so their moment and levels are left out. Its PAW file is pslibrary's, regenerated with an added f projector that was set by agreement with VASP.", "Sm's empty 4f level may really lie below the conduction band, and narrow the gap.", "Without spin–orbit coupling, a narrow gap in r²SCAN+rVV10 of a compound of Sb, Te, Hg or Tl can be too wide as well as too narrow.", "The ground state's values with spin–orbit coupling are our DFT code's without it, plus the changes that VASP finds in r²SCAN, since our DFT code can't add it with our PAW files that hold 4f electrons in the core."], "caution": "Some of these results are doubtful; see the notes after them.", "values": {"static_permittivity": 28.9, "electronic_permittivity": 22.8, "ionic_permittivity": 6.11, "refractive_index": 4.78, "principal_refractive_indices": [4.778, 4.778, 4.778], "birefringence": 0.0, "reflectance_below_the_gap": 0.428, "electronic_polarisability_Å3_per_formula_unit": 51.6, "static_permittivity_tensor": [[28.9, 0, 0], [0, 28.9, 0], [0, 0, 28.9]], "electronic_permittivity_tensor": [[22.8, 0, 0], [0, 22.8, 0], [0, 0, 22.8]], "born_charges_e": [{"site": "Sm", "mean": 3.2, "tensor": [[4.31, 0, 0], [0, 2.64, -0.02], [0, 0.02, 2.64]]}, {"site": "Au", "mean": -0.82, "tensor": [[-0.53, 0, 0], [0, -0.97, -0.16], [0, 0.16, -0.97]]}, {"site": "Sb", "mean": -1.78, "tensor": [[-1.78, -0.53, 0.06], [0.06, -1.78, -0.53], [-0.53, 0.06, -1.78]]}], "infrared_active_frequencies_cm-1": [52, 62, 101, 106, 118, 126, 142, 162], "permittivity_that_each_adds": [1.25, 0.71, 0.13, 0.44, 1.78, 1.57, 0.01, 0.23], "other_optical_frequencies_cm-1": [54, 64, 70, 73, 81, 95, 98, 111, 119, 124, 132, 145, 146, 150, 170], "highest_polar_longitudinal_frequency_cm-1": 163}, "structure": {"cell": {"a": 9.947}, "sites": [["Sm", "12a", 0.375, 0, 0.25], ["Au", "12b", 0.875, 0, 0.25], ["Sb", "16c", 0.0866, 0.0866, 0.0866]], "relaxed_in": "r²SCAN+rVV10", "starting_structure": "a calculated one from the Materials Project"}, "ground_state": {"method": "r²SCAN+rVV10", "program": "our DFT code", "energy_above_hull_meV_per_atom": 0, "magnetic_order_without_4f_moments": "none"}, "notes_on_the_results": {"notes": ["The least direct gap is only 0.89 eV in r²SCAN+rVV10, whose gaps are usually too narrow, so the electronic permittivity and the figures that grow with it may be too large. In our tests r²SCAN's ε∞ was 7% above measurement in GaAs, but 29% in Cu₂O, whose band edge has d states.", "Of the 6.11 that the ions add to the mean permittivity, 1.78 comes from the vibration at 118 cm⁻¹ (kinetic energy 68% Sm, 20% Au and 12% Sb), 1.57 from that at 126 cm⁻¹ (43% Sb, 40% Sm and 17% Au) and 1.25 from that at 52 cm⁻¹ (59% Au, 31% Sm and 11% Sb). The polar vibrations' mean frequency, weighted by what each adds and taken over inverse squares, is 81 cm⁻¹.", "The lowest optical vibration's kinetic energy is 59% Au, 31% Sm and 11% Sb, and the highest one's 65% Sb and 35% Au."]}, "run_times": {"this_property": ["Our DFT code, r²SCAN+rVV10 finite-difference Γ-point phonons with their ground state (20 atoms, 4×4×4 k-mesh): 6.1 min on 16 vCPUs (Intel Xeon).", "Our DFT code, r²SCAN DFPT permittivity and Born charges with their ground state (20 atoms, 4×4×4 k-mesh, 8×8×8 k-mesh for the field's response in a reduced basis): 6.1 min on 16 vCPUs (Intel Xeon).", "Together these used 3.3 vCPU-hours."]}}